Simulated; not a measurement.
{"formula": "Ag2HgSiSe3S", "space_group": "Cm", "property": "effective masses", "method": {"name": "r²SCAN+rVV10 without spin–orbit coupling or phonons, as the bare bands' conductivity masses, averaged over each edge's carriers at 300 K", "program": "The DFT code and BoltzTraP2 26.3.1"}, "notes": ["A carrier's mass is the harmonic mean over directions.", "The distance to the next band is the least at one k-point, among the states within 0.1 eV of the edge.", "Spin–orbit coupling on its heavy atoms can change the masses markedly.", "Coordinates of k are in the reciprocal axes of the conventional cell.", "The remaining notes are on the crystal's structure and ground state.", "r²SCAN+rVV10 puts Cu's and Ag's filled d levels too high, so such a compound's gap is typically 0.6 to 1.1 eV too narrow, and can close."], "caution": "Some of these results are doubtful; see the notes after them.", "structure": {"cell": {"a": 8.233, "b": 8.092, "c": 7.083, "beta": 124.71}, "sites": [["Ag", "4b", 0, 0.2216, 0], ["Hg", "2a", 0.5828, 0, 0.5001], ["Si", "2a", 1.0372, 0, 0.4786], ["Se", "2a", 0.6978, 0, 0.2221], ["Se", "4b", 0.1248, 0.2211, 0.7218], ["S", "2a", 0.1646, 0, 0.2918]], "relaxed_in": "r²SCAN+rVV10", "starting_structure": "a calculated one from the Open Quantum Materials Database"}, "values": {"electron_mass_mₑ": 0.19, "electron_masses_by_direction_mₑ": {"along b": 0.13, "at 20° from the normal to the bc plane": 0.23, "at 20° from c": 0.28}, "electron_density_of_states_mass_mₑ": 0.19, "effective_density_of_conduction_states_at_300_K_per_cm3": 2.1e+18, "conduction_bottom_at": "Γ", "distance_to_the_next_conduction_band_eV": 1.66, "hole_mass_mₑ": 0.88, "hole_masses_by_direction_mₑ": {"along b": 0.59, "at 14° from a": 0.7, "at 14° from the normal to the ab plane": 3.1}, "hole_density_of_states_mass_mₑ": 1.4, "effective_density_of_valence_states_at_300_K_per_cm3": 4.1e+19, "valence_top_at": "zone-boundary point k = (1, 0, −0.5)", "distance_to_the_next_valence_band_eV": 0.22}, "ground_state": {"method": "r²SCAN+rVV10", "program": "dft", "energy_above_hull_meV_per_atom": 42, "magnetic_order": "none"}, "notes_on_the_results": {"notes": ["The gap of these bands, 0.63 eV, is well under HSE06's with spin–orbit coupling, 1.20, so a light band's mass is probably too light.", "The remaining notes are on the crystal's structure and ground state.", "The crystal's relaxation moved far from the starting structure."], "on_the_method": {"known_error": "These bands' gap is far from HSE06's, which our tests don't cover, and a light band's mass can then be off by a factor of two or more."}}, "run_times": {"this_property": ["r²SCAN+rVV10 single point with band energies, 5 runs (8 atoms, 128 k-points): from 12 s (bands at 72 k-points) to 21 s (bands at 261 k-points) on 16 vCPUs (AMD EPYC), summing to 85 s.", "r²SCAN+rVV10 single point with band energies, 2 runs (8 atoms, 128 k-points): 13 s (bands at 1 k-point) and 16 s (bands at 21 k-points) on 4 vCPUs (AMD EPYC).", "BoltzTraP2, band interpolation and Boltzmann transport (8 atoms, 3 bands, 603 irreducible k-points): 30 s on 4 vCPUs (AMD EPYC).", "Together these used 27 vCPU-minutes."]}}